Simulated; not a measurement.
{"formula": "Nb2O2(Se2O5)(SeO3)2", "space_group": "Pc", "property": "point defect", "of": {"defect": "Nb vacancy", "site": ["Nb", "2a", 0.3496, 0.4932, 0.8893]}, "method": {"name": "r²SCAN supercell at one k-point, searched from several starting structures in PBEsol, corrected for its size, and set against HSE06's band edges", "program": "VASP 6.6.1, with our DFT code for the band edges and the permittivity, and pydefect 0.10.1 for the correction"}, "notes": ["Each charge's spin was chosen at a k-point that splits degenerate levels, and in PBEsol unless another came close there, so a higher one may be the true one. Only the nearest neighbours are listed, so longer bonds may be left out.", "The remaining notes are on the crystal's structure and ground state.", "The gap in r²SCAN is typically 20 to 30% too narrow, by our tests."], "caution": "Some of these results are doubtful; see the notes after them.", "structure": {"cell": {"a": 11.461, "b": 6.724, "c": 7.59, "beta": 108.95}, "sites": [["Nb", "2a", 0, 0.0043, 0], ["Nb", "2a", 0.3496, 0.4932, 0.8893], ["Se", "2a", 0.0126, 0.4442, 0.7393], ["Se", "2a", 0.336, 0.0567, 0.1524], ["Se", "2a", 0.6613, 0.4824, 0.4333], ["Se", "2a", 0.6739, 0.0709, 0.7794], ["O", "2a", 0.0034, 0.0781, 0.2282], ["O", "2a", 0.011, 0.2871, 0.5592], ["O", "2a", 0.168, 0.4784, 0.8323], ["O", "2a", 0.1828, 0.0144, 0.0538], ["O", "2a", 0.3327, 0.2156, 0.3279], ["O", "2a", 0.3552, 0.4212, 0.6647], ["O", "2a", 0.3595, 0.2133, 0.9899], ["O", "2a", 0.5305, 0.4727, 0.5034], ["O", "2a", 0.5879, 0.0995, 0.3288], ["O", "2a", 0.6775, 0.246, 0.964], ["O", "2a", 0.7669, 0.4157, 0.626], ["O", "2a", 0.8205, 0.0212, 0.3891], ["O", "2a", 0.9921, 0.287, 0.9028]], "relaxed_in": "r²SCAN", "starting_structure": "a calculated one from the Materials Project"}, "values": {"stable_charges": null, "transition_levels": null}, "ground_state": {"method": "r²SCAN", "program": "our DFT code", "energy_above_hull_meV_per_atom": 0, "magnetic_order": "none"}, "notes_on_the_results": {"notes": ["Charges from +3 to −5 were calculated, in a supercell of 76 atoms whose images lie 10.1 Å apart. There, at one mean-value k-point, away from Γ, VASP relaxed 89 defect structures with PBEsol, and then, with r²SCAN, the best at each charge that the defect held. A relaxation stops, often at its first step in the second functional, once it is predicted to gain under 4 meV more in the first or 8 meV in the second, and that gain is counted. One that runs out of steps may have up to 50 meV left. The size correction (after Kumagai and Oba) uses a static permittivity of 12.0 to 19.3 by axis. Of two sites it is on the one that is lowest at a charge of −5, by 0.35 eV in PBEsol. Its other charges were started only there, and on another site its levels may differ.", "The band edges are HSE06's, by our DFT code, 3.7 eV apart. Aligned by the mean electrostatic potential, HSE06's valence-band top lies 0.57 eV below r²SCAN's, and its conduction-band bottom 0.34 eV above r²SCAN's, whose gap is 2.80 eV with the supercell's settings. Unless it is said below, a deep level stays put while those edges move, so its depth changes by that edge's shift.", "The defect's levels aren't settled, since at a charge of +3 and 0 the whole cell rearranged. Started from the same rearrangement, the perfect supercell gains nothing that matters in PBEsol, so the rearrangement is the defect's own, and reaches too far for this cell.", "The study goes on without counting those runs of the defect, so none of the numbers below is settled. That leaves no calculated state at a charge of 0, though one there may be stable. It may lie far lower, so any formation energy below may be far too high, and any charge beyond those that were calculated is a guess. As the Fermi level rises through the gap, the defect's charge goes from +3 to +1, then −1, then −4, then −5. (+3/+1) lies 0.95 eV above the valence-band top and 2.77 eV below the conduction-band bottom. It takes more than one electron at once, but there the charge +2 lies 0.07 eV higher, so near that a negative U isn't shown. (+1/−1) isn't settled: at a charge of 0, a state that holds its hole may be missing. Whatever that state's energy, the charges +1 and −1 cross 1.04 eV above the valence-band top and 2.67 eV below the conduction-band bottom, so the acceptor level is at least that deep. The charge of +1 may not be stable at all, since the state at a charge of 0 may lie lower. (−1/−4) lies 2.04 eV above the valence-band top and 1.67 eV below the conduction-band bottom. It takes more than one electron at once (negative U), and there the charge −2 lies 0.14 eV higher and −3 lies 0.09 eV higher. (−4/−5) lies 2.07 eV above the valence-band top and 1.64 eV below the conduction-band bottom: its hole traps itself on and around one O (one with 1 Se neighbour). That comes from the closed shell's own orbital, counted from the band edge, which avoids the self-interaction that spreads such a carrier. This level moves with that edge, so HSE06's shift is no part of its depth.", "At a charge of −5, its 6 nearest O (at first 1.79 to 2.15 Å away) move by 0.1 to 0.4 Å outwards. At a charge of −1, with two unpaired electrons and 95% of the atoms' spin on two O, one O atom nearby moves 1.3 Å, and then has 1 O at 1.22 Å, while one other O atom moves 0.9 Å towards the site. At a charge of +1, one O atom nearby moves 2.1 Å, into the empty site, and then has 2 O at 1.44 Å, while 2 other O atoms move 1.1 Å. At a charge of +3, with two unpaired electrons and 95% of the atoms' spin on two O, one O atom nearby moves 1.3 Å, and then has 1 O at 1.23 Å, while 5 other O atoms move 0.7 to 1.0 Å, and 6 atoms have between them formed 3 O–O bonds of 1.23 to 1.43 Å. At a charge of −4 the defect has the trapped hole. 39% of its orbital is on one O, with 23% on one Se and 27% in all on two more O nearby. The first O's bond to Se, of 1.63 Å, hardly changes. Another bond of 1.96 Å, between one O and one Se, shortens by 0.17 Å.", "Formation energy, not settled: 5.17 eV with the Fermi level in mid-gap (3.05 eV at the valence-band top and −3.35 eV at the conduction-band bottom), under the conditions of growth that favour the defect most, with a chemical potential, counted from the element at 0 K, of −7.39 eV for Nb, in equilibrium with O₂ gas at 1000 K and 1 bar and elemental Se. Under the conditions that favour it least, it costs 0.05 eV more. Where the energy is below zero, the defect would form until it had moved the Fermi level.", "At a charge of −4 the defect can capture an electron from the conduction-band bottom, which frees 1.64 eV. Its luminescence isn't settled, since its levels aren't, so these numbers are only for information. The atoms then move, by 4.7 amu^½ Å in mass-weighted distance, and give 0.93 eV to phonons, so the emission peaks at 0.71 eV. Of that relaxation, 0.24 eV is the correction for the cell's size, mostly for the ions' polarisation beyond it. The motion and its forces are only those within the cell. By the forces that set off that motion, the phonons' mean energy is 60 meV, and so the Huang–Rhys factor is 15. That makes the band 0.56 eV wide at half its height in the cold, and 0.62 eV at 300 K. The two states' parabolas cross 0.14 eV up, which is the classical barrier to capture without light. Any error in HSE06's gap passes into these energies.", "At a charge of +3, +1, −1, −2 and −3 at least one starting structure didn't settle, or rearranged the whole cell, and is left out. At a charge of −3 or above, the vacancy's holes can bond the anions around it in many ways. So further starting structures brought those anions together, or moved one towards the empty site. The most promising new structures, if any, were also relaxed in r²SCAN, and count where it finds them clearly lower. A still lower one isn't ruled out. At a charge of −5 the correction for the cell's size is 3.3 eV. It takes the charge as a point, and hasn't been tested here at so high a charge, so what rests on that state is less sure than usual.", "These further numbers aren't settled. A state at a charge of 0 isn't counted, since the whole cell rearranged. If it is counted, then by r²SCAN's own states, at +3, +2, +1, 0, −1, −2, −3, −4 and −5, without the trapped one, (+1/0) lies 1.02 eV above the valence-band top, and (0/−1) lies 1.07 eV above the valence-band top."], "on_the_method": {"known_error": "This sort of defect wasn't checked systematically, but donors' levels deeper than 0.1 eV were 0.4 eV from measured ones on average, and anion vacancies' 0.6 eV; formation energies were 0.5 eV off for Schottky and Frenkel pairs, nearly all in halides, and a like calculation of neutral oxygen vacancies was 0.8 eV off."}}, "run_times": {"this_property": ["Our DFT code, r²SCAN single point (38 atoms, 18 k-points): 18 s on 4 vCPUs (AMD EPYC).", "Our DFT code, HSE06 single point with band energies (38 atoms, 18 k-points, bands at 1 k-point): 8.9 min on 16 vCPUs (Intel Xeon).", "Our DFT code, r²SCAN single point with band energies (38 atoms, 36 k-points, bands at 4 k-points): 10 s on 16 vCPUs (AMD EPYC).", "Our DFT code, r²SCAN DFPT Γ-point phonons, permittivity and Born charges with their ground state (38 atoms, 24 k-points, further k-points of its own for the field's response): 11 s on one H100 GPU.", "pydefect, finite-size charge corrections, 112 runs: 1 to 5 s each on 4 vCPUs, summing to 4.4 min.", "Its runs, timed or not, include those on the perfect crystal, and any on an element, but not those behind its hull of competing phases."]}}